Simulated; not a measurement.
{"formula": "InTiTaO6", "space_group": "P-31c", "property": "Bader charges", "method": {"name": "r²SCAN, with Bader's analysis of the density", "program": "our DFT code", "known_error": "In our tests on over 100 crystals, our DFT code's and VASP's mean charges of an element differed by 0.01 e in the median, and by about 0.3 e at most, in perchlorates, where our DFT code's match a calculation with all the electrons."}, "notes": ["A Bader charge is not an oxidation state: in a salt it's usually smaller, and in an alloy it also counts how the atoms share the space.", "Our own script averages the atoms' charges, and gives any maximum of the density on a bond between two like atoms of a non-metal or metalloid to those atoms.", "The values leave out spin–orbit coupling.", "The remaining notes are on the crystal's structure and ground state.", "In a wide-gap oxide of Ti, V, Nb, Ta, Mo or W, the gap in r²SCAN is typically 0 to 15% below the measured edge of absorption, by our tests."], "structure": {"cell": {"a": 5.138, "c": 9.156}, "sites": [["In", "2b", 0, 0, 0], ["Ti", "2c", "1/3", "2/3", 0.25], ["Ta", "2d", "2/3", "1/3", 0.25], ["O", "12i", 0.0032, 0.3544, 0.135]], "relaxed_in": "r²SCAN", "starting_structure": "a calculated one from the Alexandria database"}, "values": {"mean_charges_e": {"In": 2.07, "Ti": 2.34, "Ta": 3.01, "O": -1.24}, "mean_basin_volumes_Å3": {"In": 11.8, "Ti": 6.8, "Ta": 8.9, "O": 12.9}}, "ground_state": {"method": "r²SCAN", "program": "our DFT code", "energy_above_hull_meV_per_atom": 41, "magnetic_order": "none"}, "run_times": {"this_property": ["Our DFT code, r²SCAN single point with Bader charges (18 atoms, 256 k-points): 21 s on 4 vCPUs (AMD EPYC)."]}}